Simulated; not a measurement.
{"formula": "ZnCoAl4O8", "space_group": "F-43m", "property": "relaxed structure and formation energy", "method": {"name": "r²SCAN+U (U = 2.3 eV on Co)", "program": "dft", "known_error": "On oxides and halides with a U in our tests, it missed measured formation enthalpies by 0.03 eV per atom and volumes by 1% on average. Its competing phases and elements may have used any of our builds. Put on one zero, their energies agreed within 0.13 meV per atom in nine of ten, but about one magnetic run in fifty ended in another state."}, "notes": ["A learned potential took the relaxation's first steps, and DFT finished it. No distortion of lower symmetry was looked for, except any that an order of spins or orbitals brings, so the crystal may be unstable against one.", "The hull is built from a list of measured and predicted phases of these elements, in the same method. Most of those were relaxed by a learned potential and then loosely by DFT, which in a few left the potential's cell as it was.", "The energies of the metals with a U, and of O₂, F₂ and Cl₂, each have a shift that is fitted to measured formation enthalpies.", "A label such as O1 counts that element's sites, in the structure's order.", "The formation energy is relative to hcp Zn, Co's fitted energy, fcc Al and O₂'s fitted energy.", "Our list of phases has no other structure of this formula, so none was compared.", "Its gap is called direct or indirect in the zone of the magnetic cell, which is twice as large as the crystal's primitive cell and folds its bands.", "In our tests on oxides, the gap in r²SCAN with a U missed measured ones by 0.5 eV on average, and was about as often too wide as too narrow.", "r²SCAN+U can choose the wrong magnetic order, or give one to a crystal that really has none."], "caution": "Some of these results are doubtful; see the notes after them.", "structure": {"cell": {"a": 8.093}, "sites": [["Zn", "4a", 0, 0, 0], ["Co", "4c", 0.25, 0.25, 0.25], ["Al", "16e", 0.6249, 0.6249, 0.6249], ["O", "16e", 0.3896, 0.3896, 0.3896], ["O", "16e", 0.8608, 0.8608, 0.8608]], "relaxed_in": "r²SCAN+U (U = 2.3 eV on Co)", "before_relaxation": {"source": "a calculated one, made by putting other elements into a structure from the Materials Project or the Crystallography Open Database and relaxing it with the learned potential PET-OMat", "space_group": "F-43m", "cell": {"a": 8.177}, "sites": [["Zn", "4a", 0, 0, 0], ["Co", "4c", 0.25, 0.25, 0.25], ["Al", "16e", 0.6249, 0.6249, 0.6249], ["O", "16e", 0.3894, 0.3894, 0.3894], ["O", "16e", 0.8605, 0.8605, 0.8605]]}}, "values": {"formation_energy_eV_per_atom": -2.907, "energy_above_hull_meV_per_atom": 1, "band_gap_eV": 4.14, "gap_is_direct": false, "least_direct_gap_eV": 4.23, "density_g_per_cm3": 4.51, "volume_Å3_per_atom": 9.47, "magnetic_order": "antiferromagnetic", "kind_of_order_is_decided_in_this_method": true, "net_moment_μB_per_formula_unit": 0.0, "dimensions_of_bonding": 3, "is_polar": false, "nearest_neighbours_Å": {"Al–O": 1.91, "Zn–O": 1.95, "Co–O": 1.96}, "neighbours": {"Zn": "4 O at 1.95 Å [ZnO₄ tetrahedron]", "Co": "4 O at 1.96 Å [CoO₄ tetrahedron]", "Al": "6 O (3 at 1.91 and 3 at 1.92 Å) [AlO₆ octahedron, angles 83 to 97°]", "O1": "3 Al at 1.91 Å and 1 Co at 1.96 Å", "O2": "3 Al at 1.92 Å and 1 Zn at 1.95 Å"}, "shortest_distances_of_other_pairs_Å": {"Al–Al": 2.86, "Co–Al": 3.35, "Zn–Al": 3.36, "Zn–Co": 3.5}, "lowest_mixture_of_other_formulas": [{"formula": "CoAl2O4", "space_group": "Fd-3m", "share_of_atoms": 0.5, "formation_energy_eV_per_atom": -2.834, "structure_is_from": "the Materials Project"}, {"formula": "ZnAl2O4", "space_group": "Fd-3m", "share_of_atoms": 0.5, "formation_energy_eV_per_atom": -2.981, "structure_is_from": "the Materials Project"}], "energy_above_that_mixture_meV_per_atom": 1}, "notes_on_the_results": {"notes": ["Through its 4 O, Zn shares corners with 12 Al. Through its 4 O, Co shares corners with 12 Al. Through its 6 O, Al shares edges with 6 Al, and corners with 3 Zn and 3 Co.", "The relaxed crystal is itself among the listed phases, one built by analogy with a form of ZnCoFe₄O₈.", "Occupations of the d shells' natural orbitals, out of 1 for each spin, with U = 2.3 eV on Co: Co, majority 1.00 × 2, 0.99 × 3 and minority 1.00 × 2, 0.09 × 3.", "The electrons with a U may settle in several states, and this is the lowest that a search found in this cell."]}, "run_times": {"relaxation_and_ground_state": ["r²SCAN+U single point, 10 runs (spin-polarised): from 8 s (14 atoms, 4×4×4 k-mesh, light settings) to 20 s (28 atoms, 36 k-points, light settings) on 4 vCPUs (AMD EPYC), summing to 2.2 min.", "r²SCAN+U single point (28 atoms, 216 k-points, spin-polarised): 18 s on 16 vCPUs (AMD EPYC).", "r²SCAN+U search for the lowest filling of the orbitals, 2 runs (spin-polarised, light settings): 9 s (14 atoms, 16 k-points) and 13 s (28 atoms, 8 k-points) on 4 vCPUs (AMD EPYC).", "r²SCAN+U relaxation (14 atoms, 4×4×4 k-mesh, spin-polarised, 5 steps): 18 s on 4 vCPUs (AMD EPYC).", "r²SCAN+U single point (14 atoms, 4×4×4 k-mesh, light settings): 5 s on 4 vCPUs (AMD EPYC).", "r²SCAN+U single point with band energies, 3 runs (28 atoms, 216 k-points, spin-polarised): from 24 s (bands at 12 k-points) to 39 s (bands at 64 k-points) on 16 vCPUs (AMD EPYC), summing to 89 s.", "Together these used 40 vCPU-minutes."]}}